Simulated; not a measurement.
{"conductor": "Ir (fcc)", "boundary": "Σ11 (113)[1-10] symmetric tilt boundary", "disorientation_deg": 50.5, "guest": "Mg", "series": ["The resistance that guests add to the Σ11 (113)[1-10] symmetric tilt boundary of Ir (fcc)", "The resistance that Mg adds to conductors' grain boundaries"], "method": "Landauer transmission at zero bias between two semi-infinite perfect crystals, from plane-wave PAW DFT in our DFT code, in r²SCAN, PBEsol, LAK (the meta-GGA of Lebeda, Aschebrock and Kümmel) and PBEsol+SOC (with spin–orbit coupling), all on one structure. The junction's potential comes from a slab of 43 atoms, with about 15 Å or more of each crystal, k-points that span 38 Å or more, a Gaussian smearing of 0.1 eV and no search for lower electronic states. Each crystal's potential comes from a bulk run of its own. The plane waves fade out smoothly around 570 eV in r²SCAN, 330 eV in PBEsol, 570 eV in LAK and 330 eV in PBEsol+SOC. The conductance per area, G, is averaged over the electrons' energies at 300 K, with the atoms at rest, and is summed over 1,350 inequivalent k-points in r²SCAN, which the program refined. With G₁ and G₂ the perfect crystals' ballistic conductances, the specific resistance is 1/G − (1/G₁ + 1/G₂)/2, a formula that takes the arriving electrons' directions to be randomised. 1 fΩ m² is 10⁻¹⁵ Ω m². Those sizes and methods are of the cell with 8.16 guests per nm². The clean boundary has the same cutoffs, in its own repeat.", "structure_found_by": "The clean boundary is flat, ordered and at 0 K. 2,755 trials on interatomic potentials, ranked by the learned potential PET-MAD, proposed its forms. r²SCAN relaxed the best in a periodic bicrystal, whose boundaries are about 13 Å apart, and this is the lowest that ended soundly, or the simplest that ties with it. It was then set between two perfect crystals at r²SCAN's lattice, which were held at the offset of that bicrystal's grains, and r²SCAN relaxed the 20 Å between them again, in a slab with about 7 Å or more of each. At 1.17 guests per nm², a learned potential proposed the guest's sites, r²SCAN relaxed 4 of them, and the lowest sound one was taken. Each denser cell starts from that site in a smaller repeat, with no new search, so it needn't be the lowest form at its coverage, and whether it would form wasn't calculated. Every cell was relaxed as a bicrystal with guests at one of its two boundaries, whose grains could part and slide, and then between perfect crystals as the clean one was. The guests are an ordered array, and not a random one. The dilute guest had no moment over 0.1 μB, so no cell has spin.", "tests": "On 15 ordered grain boundaries in 11 conductors, 25 Å of each crystal in the slab changed the resistance by at most 0.5%. Relaxing a region about 10 Å thicker around each of those boundaries changed its resistance by at most 2%. As a second code, SIESTA with TBtrans repeated 200 of our smaller ordered boundaries in PBEsol, on the same structures and by the same formula. Of those, 95 had a guest, and 183 were drawn at random. It gave no result on 2 more. Our DFT code's whole resistance differed from SIESTA's by a median 1.3%, and by at most 20%. In seven null tests, in which the guest was the host's own atom in a shaken supercell, the resistance came within 1.5% of the clean boundary's, and our margin for a real change is twice that. Without the refined run, what the guests add in the main method moved by a median 0.2% of the clean boundary's resistance, and by at most 3%, in 51 cells of 19 cases. A null test at copper's coherent twin was then 3.6% off, so without that run the margin is 7% at a boundary that reflects under a tenth.", "lab_check": "We found no usable measurement of what a known amount of an impurity adds to a boundary's resistance. On elemental metals' clean boundaries this method missed its lab check, as in earlier studies, since real polycrystals resisted up to several times as much.", "the_dilute_site": {"about": "In r²SCAN, PBEsol and RPBE, on r²SCAN's structures, scaled to each method's lattice, at a fixed length and at 0 K. A negative energy favours the boundary over the guest's lowest site in the bulk. In 20 tests, twice the area moved such an energy by about 0.04 eV on average (3 to 6% of the mean size), and by 0.2 eV at most. The lab check above isn't of these energies.", "sort": "in place of Ir", "distance_from_the_boundary's_plane_A": 0.0, "segregation_energy_eV": {"r²SCAN": -0.21, "PBEsol": -0.25, "RPBE": -0.24}}, "by_coverage": [{"guests_per_nm2": 1.17, "guests'_spacing_along_their_rows_and_between_those_A": [9.0, 9.5], "doubts": ["Some of these results are doubtful; see the notes after them."], "results": {"r²SCAN": {"specific_resistance_fOhm_m2": 0.379, "conductance_per_fOhm_m2": 1.15, "perfect_crystal's_ballistic_conductance_per_fOhm_m2": 2.04, "percent_of_channels_reflected": 43.6, "program's_estimate_of_the_k_sum's_error_in_the_conductance_percent": 0.9}, "PBEsol": {"specific_resistance_fOhm_m2": 0.372, "conductance_per_fOhm_m2": 1.164, "perfect_crystal's_ballistic_conductance_per_fOhm_m2": 2.05, "percent_of_channels_reflected": 43.3, "program's_estimate_of_the_k_sum's_error_in_the_conductance_percent": 0.9}, "LAK": {"specific_resistance_fOhm_m2": 0.396, "conductance_per_fOhm_m2": 1.117, "perfect_crystal's_ballistic_conductance_per_fOhm_m2": 2.0, "percent_of_channels_reflected": 44.2, "program's_estimate_of_the_k_sum's_error_in_the_conductance_percent": 0.8}, "PBEsol+SOC": {"specific_resistance_fOhm_m2": 0.415, "conductance_per_fOhm_m2": 1.074, "perfect_crystal's_ballistic_conductance_per_fOhm_m2": 1.94, "percent_of_channels_reflected": 44.6, "program's_estimate_of_the_k_sum's_error_in_the_conductance_percent": 1.0}}, "clean_boundary's_specific_resistance_fOhm_m2": {"r²SCAN": 0.284, "PBEsol": 0.279, "LAK": 0.298, "PBEsol+SOC": 0.328}, "added_resistance_fOhm_m2": {"r²SCAN": 0.095, "PBEsol": 0.093, "LAK": 0.097, "PBEsol+SOC": 0.087}, "added_as_percent_of_the_clean": {"r²SCAN": 33, "PBEsol": 33, "LAK": 33, "PBEsol+SOC": 27}, "agreement": "All 4 methods with a value have it raise the resistance, by 27% to 33%.", "in_r²SCAN": {"guest's_neighbours_within_1.25_times_its_shortest_bonds_A": {"Ir": [2.74, 2.74, 2.74, 2.74, 2.75, 2.75, 2.76, 2.77, 2.83, 2.83, 2.83, 2.83]}, "widening_over_the_clean_boundary_A": 0.01, "grains'_slide_from_the_start_A": 0.0, "largest_change_in_a_distance_under_3.5_A_from_the_start_A": 0.01, "guest's_Bader_charge_e": 1.65}, "notes_on_the_results": {"doubts": ["In r²SCAN and PBEsol and LAK and PBEsol+SOC this cell or the clean one lacks the second, refined self-consistent run, so their difference is less sure."]}}, {"guests_per_nm2": 2.72, "guests'_spacing_along_their_rows_and_between_those_A": [6.1, 6.0], "doubts": ["Some of these results are doubtful; see the notes after them."], "results": {"r²SCAN": {"specific_resistance_fOhm_m2": 0.607, "conductance_per_fOhm_m2": 0.9106, "perfect_crystal's_ballistic_conductance_per_fOhm_m2": 2.04, "percent_of_channels_reflected": 55.3, "program's_estimate_of_the_k_sum's_error_in_the_conductance_percent": 0.9}, "PBEsol": {"specific_resistance_fOhm_m2": 0.591, "conductance_per_fOhm_m2": 0.9266, "perfect_crystal's_ballistic_conductance_per_fOhm_m2": 2.05, "percent_of_channels_reflected": 54.8, "program's_estimate_of_the_k_sum's_error_in_the_conductance_percent": 0.9}, "LAK": {"specific_resistance_fOhm_m2": 0.638, "conductance_per_fOhm_m2": 0.8794, "perfect_crystal's_ballistic_conductance_per_fOhm_m2": 2.01, "percent_of_channels_reflected": 56.1, "program's_estimate_of_the_k_sum's_error_in_the_conductance_percent": 0.9}, "PBEsol+SOC": {"specific_resistance_fOhm_m2": 0.623, "conductance_per_fOhm_m2": 0.8777, "perfect_crystal's_ballistic_conductance_per_fOhm_m2": 1.94, "percent_of_channels_reflected": 54.7, "program's_estimate_of_the_k_sum's_error_in_the_conductance_percent": 0.9}}, "clean_boundary's_specific_resistance_fOhm_m2": {"r²SCAN": 0.284, "PBEsol": 0.279, "LAK": 0.298, "PBEsol+SOC": 0.328}, "added_resistance_fOhm_m2": {"r²SCAN": 0.323, "PBEsol": 0.313, "LAK": 0.34, "PBEsol+SOC": 0.295}, "added_as_percent_of_the_clean": {"r²SCAN": 114, "PBEsol": 112, "LAK": 114, "PBEsol+SOC": 90}, "agreement": "All 4 methods with a value have it raise the resistance, by 90% to 114%.", "in_r²SCAN": {"guest's_neighbours_within_1.25_times_its_shortest_bonds_A": {"Ir": [2.74, 2.74, 2.75, 2.75, 2.75, 2.75, 2.76, 2.76, 2.85, 2.85, 2.85, 2.85]}, "widening_over_the_clean_boundary_A": 0.02, "grains'_slide_from_the_start_A": 0.0, "largest_change_in_a_distance_under_3.5_A_from_the_start_A": 0.06, "guest's_Bader_charge_e": 1.65}, "notes_on_the_results": {"doubts": ["In r²SCAN and PBEsol and LAK and PBEsol+SOC this cell or the clean one lacks the second, refined self-consistent run, so their difference is less sure."]}}, {"guests_per_nm2": 8.16, "guests'_spacing_along_their_rows_and_between_those_A": [2.7, 4.5], "doubts": ["Some of these results are doubtful; see the notes after them."], "results": {"r²SCAN": {"specific_resistance_fOhm_m2": 0.939, "conductance_per_fOhm_m2": 0.6991, "perfect_crystal's_ballistic_conductance_per_fOhm_m2": 2.04, "percent_of_channels_reflected": 65.7, "program's_estimate_of_the_k_sum's_error_in_the_conductance_percent": 0.8}, "PBEsol": {"specific_resistance_fOhm_m2": 0.905, "conductance_per_fOhm_m2": 0.7175, "perfect_crystal's_ballistic_conductance_per_fOhm_m2": 2.05, "percent_of_channels_reflected": 64.9, "program's_estimate_of_the_k_sum's_error_in_the_conductance_percent": 0.8}, "LAK": {"specific_resistance_fOhm_m2": 0.977, "conductance_per_fOhm_m2": 0.6776, "perfect_crystal's_ballistic_conductance_per_fOhm_m2": 2.01, "percent_of_channels_reflected": 66.2, "program's_estimate_of_the_k_sum's_error_in_the_conductance_percent": 0.8}, "PBEsol+SOC": {"specific_resistance_fOhm_m2": 0.942, "conductance_per_fOhm_m2": 0.686, "perfect_crystal's_ballistic_conductance_per_fOhm_m2": 1.94, "percent_of_channels_reflected": 64.6, "program's_estimate_of_the_k_sum's_error_in_the_conductance_percent": 0.8}}, "clean_boundary's_specific_resistance_fOhm_m2": {"r²SCAN": 0.284, "PBEsol": 0.279, "LAK": 0.298, "PBEsol+SOC": 0.328}, "added_resistance_fOhm_m2": {"r²SCAN": 0.655, "PBEsol": 0.627, "LAK": 0.679, "PBEsol+SOC": 0.614}, "added_as_percent_of_the_clean": {"r²SCAN": 230, "PBEsol": 225, "LAK": 228, "PBEsol+SOC": 187}, "agreement": "All 4 methods with a value have it raise the resistance, by 187% to 230%.", "in_r²SCAN": {"guest's_neighbours_within_1.25_times_its_shortest_bonds_A": {"Mg": [2.72, 2.72], "Ir": [2.76, 2.76, 2.79, 2.79, 2.79, 2.79, 2.8, 2.8, 2.8, 2.8]}, "widening_over_the_clean_boundary_A": 0.06, "grains'_slide_from_the_start_A": 0.0, "largest_change_in_a_distance_under_3.5_A_from_the_start_A": 0.06, "guest's_Bader_charge_e": 1.62}, "notes_on_the_results": {"doubts": ["In r²SCAN and PBEsol and LAK and PBEsol+SOC this cell or the clean one lacks the second, refined self-consistent run, so their difference is less sure."]}}], "the_boundary": {"about": "In r²SCAN, for the clean boundary in the periodic bicrystal. A bond joins atoms within 3.28 Å. An atom is disturbed if its neighbours lie, as a root mean square, over a tenth of the shortest bond from their places in either grain.", "lattice_constants_A": [3.845, 3.845, 3.845], "energy_J_m2": 0.605, "excess_volume_A3_per_A2": 0.13, "repeat's_area_A2": 12.3, "the_boundary's_plane_is": "a mirror", "disturbed_atoms_per_nm2": 24.5, "net_bonds_missing_per_nm2": 8.2, "shortest_distances_A": {"bicrystal": {"Ir–Ir": 2.58}, "bulk": {"Ir–Ir": 2.72}}}, "structure_at_8.16_guests_per_nm2": {"guest's_place_among_the_atoms_between_counted_from_0": 8, "repeat_in_the_plane_A": [[2.7188, 0.0, 0.0], [1.3594, 4.5086, 0.0]], "lower_crystal": {"fills_the_heights_below_A": 2.96, "vectors_A": [[-2.7188, 0.0, 0.0], [1.3594, -4.5086, 0.0], [1.3594, -2.0494, 1.1593]], "atoms_A": [["Ir", 2.039, 1.02, 5.858]]}, "atoms_between_A": [["Ir", 0.68, 0.607, 3.546], ["Ir", 3.398, 3.069, 4.696], ["Ir", 2.039, 1.02, 5.871], ["Ir", 2.039, 3.48, 7.016], ["Ir", 0.68, 1.426, 8.158], ["Ir", 3.399, 3.883, 9.37], ["Ir", 2.039, 1.859, 10.498], ["Ir", 2.039, 4.329, 11.615], ["Mg", 0.679, 2.261, 12.912], ["Ir", 2.038, 4.329, 14.209], ["Ir", 2.038, 1.859, 15.326], ["Ir", 3.398, 3.884, 16.455], ["Ir", 0.679, 1.426, 17.666], ["Ir", 2.038, 3.48, 18.808], ["Ir", 2.038, 1.02, 19.953], ["Ir", 3.398, 3.069, 21.128], ["Ir", 0.679, 0.607, 22.278]], "upper_crystal": {"fills_the_heights_above_A": 22.864, "vectors_A": [[2.7188, 0.0, 0.0], [-1.3594, 4.5086, 0.0], [-1.3594, 2.0494, 1.1593]], "atoms_A": [["Ir", 2.038, 1.02, 19.966]]}}, "run_times": ["r²SCAN relaxation between two leads, in our DFT code, 2 runs (29 atoms): 38 to 126 s each on 16 vCPUs (AMD EPYC, AMD EPYC 9755).", "r²SCAN relaxation of a bicrystal and its third vector, in our DFT code (154 atoms): 468 s on 32 vCPUs (AMD EPYC 9755).", "r²SCAN relaxation of a bicrystal and its third vector, in our DFT code (154 atoms): 13 s on one H200.", "r²SCAN relaxation between two leads, in our DFT code, 2 runs (87 to 203 atoms): 350 to 1,544 s each on 32 vCPUs (AMD EPYC 9755).", "r²SCAN transmission in our DFT code (301 atoms): 692 s on one H100.", "PBEsol transmission in our DFT code (301 atoms): 418 s on one H100.", "LAK transmission in our DFT code (301 atoms): 618 s on one H100.", "PBEsol+SOC transmission in our DFT code, 2 runs (129 to 301 atoms): 536 to 4,409 s each on one H100.", "r²SCAN transmission in our DFT code, 2 runs (43 atoms): 221 to 1,640 s each on 16 vCPUs (AMD EPYC, AMD EPYC 9755).", "PBEsol transmission in our DFT code, 2 runs (43 atoms): 133 to 895 s each on 16 vCPUs (AMD EPYC, AMD EPYC 9755).", "LAK transmission in our DFT code, 2 runs (43 atoms): 226 to 940 s each on 16 vCPUs (AMD EPYC, Intel Xeon 6975P-C).", "PBEsol+SOC transmission in our DFT code, 2 runs (43 atoms): 1,476 to 5,112 s each on 32 vCPUs (Intel Xeon).", "r²SCAN relaxation of a bicrystal and its third vector, in our DFT code, 4 runs (22 to 66 atoms): 23 to 186 s each on 16 vCPUs (AMD EPYC, AMD EPYC 9755, Intel Xeon).", "r²SCAN transmission in our DFT code (129 atoms): 2,914 s on 32 vCPUs (AMD EPYC 9755).", "PBEsol transmission in our DFT code (129 atoms): 2,532 s on 32 vCPUs (AMD EPYC 9755).", "LAK transmission in our DFT code (129 atoms): 1,660 s on 32 vCPUs (AMD EPYC)."]}